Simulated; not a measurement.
{"material": "amorphous Al₆₈La₃₂ oxide", "family": "amorphous high-κ oxides", "design": {"base": "Al", "second": "La", "second_percent": 32, "third": null, "third_percent": 0, "fourth": null, "fourth_percent": 0, "nitrogen": 0}, "nominal_atomic_percent": {"Al": 27.2, "La": 12.8, "O": 60.0}, "method": "One cell of this glass, which learned potentials quenched from the melt and DFT then relaxed. One cell's values scatter about the glass's. Springs kept the hot anions from pairing. So fast a quench leaves more disorder than a real glass has, and the composition may really crystallise or unmix. VASP then calculated the cells in r²SCAN+rVV10 at one k-point, without spin. A cell counts as relaxed if no force is over 0.15 eV/Å. A learned potential proposes how the ions follow a strain or a field, and directions in which it slides are pinned. That can leave one cell's modulus a fifth too high. The moduli are Voigt's averages, an upper bound. Neighbours are counted within 1.32 times the cation's usual distance to its three nearest anions, and their means are over the cations. The mean bond length averages each kind of bond's median. The formation energy is from the elements' crystals and molecules, whose runs had their own cutoff and k-meshes, with no correction. The electrons' responses are plain r²SCAN's. The spectrum is of independent electrons on a finer mesh, with the empty bands raised by HSE06's shift. Tauc's line is fitted where α is 30,000 to 200,000 per cm, and no gap is given where it ends well below the cells' lowest transitions. The index is at 633 nm, from ε∞ in a finite field, with that spectrum's dispersion.", "check_against_measurements": {"summary": "Against measurements on dense films and bulk glasses of oxides and oxynitrides, this method's mean error, and its root-mean-square error in a change, were: density 1% low and 5% (45 cases); Young's modulus 18% low and 21% (29 cases); index 1% high and 3% (34 cases); dielectric constant κ 3% low and 37% (76 cases); Tauc gap 13% low and 23% (31 cases, and 1 with no value). Over amorphous materials of all sorts, they were 1% high and 2% for 50 bond lengths, and 1% high and 13% for 53 coordination numbers. No formation energy or thermal conductivity was compared.", "properties": {"density": {"bar": "met", "least_change_taken_as_resolved": "12%"}, "Young's modulus": {"bar": "missed, with an error in a change of 21% (23% among films), against a bar of 11% and 64% for predicting no change", "least_change_taken_as_resolved": "26%"}, "refractive index": {"bar": "missed, with an error in a change of 4.1% among films, against a bar of 3.5% and 19% for predicting no change", "least_change_taken_as_resolved": "7%"}, "dielectric constant κ": {"bar": "missed, with an error in a change of 37% (45% among films), against a bar of 15% and 90% for predicting no change", "least_change_taken_as_resolved": "57%"}, "Tauc gap": {"bar": "missed, with an error in a change of 23%, against a bar of 9% and 39% for predicting no change", "least_change_taken_as_resolved": "26%"}, "mean bond length": {"bar": "missed, with an error in a change of 2.7% among films, against a bar of 2% and 22% for predicting no change", "least_change_taken_as_resolved": "4%"}, "mean coordination number": {"bar": "missed, with an error in a change of 13% (15% among films), against a bar of 10% and 69% for predicting no change", "least_change_taken_as_resolved": "17%"}}}, "atoms_in_the_cell": {"Al": 27, "La": 13, "O": 60}, "density_g_per_cm3": 4.49, "youngs_modulus_gpa": 109.447, "mean_coordination": 5.275, "mean_bond_length_angstrom": 2.114, "formation_energy_ev_per_atom": -3.413, "static_dielectric_constant": 15.676, "refractive_index": 1.829, "tauc_gap_ev": 5.801, "bulk_modulus_gpa": 84.839, "shear_modulus_gpa": 42.587, "electronic_dielectric_constant": 3.277, "hse06_gap_between_levels_at_gamma_ev": 5.437, "failures": [], "structure_from_the_learned_potential": {"cubic_cell_side_angstrom": 10.93, "positions_angstrom": {"Al": [[1.179, 1.23, 3.93], [9.186, 1.71, 3.364], [5.89, 1.025, 4.12], [0.401, 9.673, 3.007], [3.634, 3.25, 3.969], [9.36, 8.975, 9.753], [9.824, 0.504, 0.733], [2.917, 5.492, 6.094], [7.555, 7.575, 8.162], [2.991, 10.014, 8.78], [4.575, 4.451, 8.206], [9.473, 5.509, 9.648], [9.115, 3.367, 0.782], [10.073, 10.28, 5.594], [8.306, 8.577, 3.851], [7.487, 4.602, 8.126], [0.236, 6.477, 0.529], [5.903, 9.939, 10.163], [7.021, 3.878, 2.74], [7.073, 1.44, 1.038], [0.977, 0.981, 7.172], [7.009, 9.956, 6.424], [8.795, 5.855, 5.469], [7.47, 3.266, 5.403], [5.489, 9.27, 2.398], [0.008, 7.111, 3.741], [1.0, 9.409, 0.004]], "La": [[3.401, 7.367, 10.223], [0.346, 3.715, 5.884], [3.54, 0.725, 1.243], [0.502, 7.608, 7.578], [8.83, 1.603, 8.568], [5.006, 1.313, 7.324], [7.24, 7.13, 0.728], [5.73, 6.7, 5.23], [3.004, 6.594, 2.598], [2.841, 9.304, 5.156], [4.911, 4.169, 0.43], [1.173, 3.662, 1.844], [1.696, 3.965, 9.335]], "O": [[7.669, 5.971, 6.885], [2.49, 4.286, 4.873], [8.409, 9.649, 5.299], [9.563, 7.652, 0.132], [7.218, 0.234, 7.67], [10.832, 2.489, 3.624], [1.596, 5.306, 7.215], [0.157, 10.308, 1.296], [0.168, 6.148, 9.495], [2.529, 2.149, 3.086], [7.158, 8.799, 2.582], [5.142, 9.076, 0.647], [6.616, 4.413, 4.36], [3.637, 5.304, 9.399], [10.481, 2.171, 0.593], [0.193, 9.224, 9.434], [4.713, 6.426, 0.863], [0.56, 9.277, 5.824], [2.686, 8.395, 8.162], [3.955, 4.423, 2.68], [7.067, 3.085, 7.082], [2.512, 10.198, 10.492], [0.297, 5.989, 2.44], [1.475, 7.869, 0.674], [6.098, 2.428, 2.174], [1.417, 8.189, 3.529], [6.046, 4.318, 9.095], [8.687, 3.285, 2.506], [6.489, 8.325, 6.902], [4.798, 2.23, 4.833], [7.161, 8.722, 9.703], [3.173, 7.001, 5.271], [8.523, 0.727, 1.94], [9.934, 8.503, 3.253], [10.487, 6.389, 5.306], [3.667, 2.975, 8.094], [1.811, 5.382, 0.473], [9.824, 4.902, 0.356], [9.137, 4.11, 8.608], [4.574, 5.272, 6.679], [10.208, 0.422, 6.952], [10.372, 0.125, 3.974], [2.481, 0.198, 7.579], [0.478, 2.447, 8.004], [5.731, 10.719, 5.454], [2.866, 2.682, 0.308], [7.66, 1.725, 4.455], [7.888, 2.517, 10.816], [7.962, 6.936, 4.368], [1.908, 10.643, 3.313], [6.94, 4.993, 1.43], [5.966, 0.584, 0.02], [9.101, 10.719, 10.247], [9.154, 8.287, 8.083], [4.541, 8.245, 3.458], [5.241, 0.022, 2.815], [7.846, 6.194, 9.356], [1.46, 1.548, 5.597], [9.026, 4.105, 5.417], [4.729, 10.238, 8.878]]}}, "structure_relaxed_by_dft": {"cubic_cell_side_angstrom": 10.892, "positions_angstrom": {"Al": [[1.173, 1.228, 3.918], [9.132, 1.691, 3.354], [5.856, 0.97, 4.176], [0.394, 9.638, 2.994], [3.625, 3.231, 3.969], [9.318, 8.948, 9.69], [9.781, 0.515, 0.73], [2.893, 5.452, 6.06], [7.542, 7.516, 8.12], [2.997, 9.96, 8.731], [4.56, 4.436, 8.176], [9.462, 5.515, 9.618], [9.069, 3.384, 0.787], [10.017, 10.238, 5.573], [8.274, 8.547, 3.851], [7.472, 4.575, 8.108], [0.248, 6.469, 0.539], [5.917, 9.912, 10.101], [6.973, 3.888, 2.707], [7.034, 1.458, 1.0], [0.986, 0.946, 7.145], [6.953, 9.891, 6.437], [8.751, 5.811, 5.44], [7.405, 3.243, 5.379], [5.481, 9.257, 2.386], [0.002, 7.082, 3.74], [0.987, 9.398, 10.883]], "La": [[3.379, 7.357, 10.208], [0.315, 3.678, 5.899], [3.543, 0.744, 1.216], [0.523, 7.572, 7.53], [8.815, 1.608, 8.538], [4.978, 1.312, 7.345], [7.237, 7.135, 0.742], [5.693, 6.666, 5.201], [2.994, 6.573, 2.623], [2.862, 9.3, 5.14], [4.885, 4.191, 0.423], [1.148, 3.662, 1.859], [1.681, 3.942, 9.324]], "O": [[7.637, 5.926, 6.857], [2.446, 4.258, 4.84], [8.351, 9.607, 5.301], [9.547, 7.627, 0.116], [7.184, 0.214, 7.665], [10.782, 2.473, 3.616], [1.579, 5.266, 7.185], [0.149, 10.283, 1.29], [0.206, 6.145, 9.474], [2.525, 2.14, 3.071], [7.143, 8.793, 2.582], [5.166, 9.064, 0.637], [6.572, 4.406, 4.336], [3.63, 5.317, 9.348], [10.447, 2.18, 0.616], [0.194, 9.219, 9.373], [4.713, 6.436, 0.889], [0.561, 9.262, 5.803], [2.69, 8.341, 8.12], [3.976, 4.428, 2.717], [7.049, 3.054, 7.069], [2.511, 10.168, 10.44], [0.285, 5.974, 2.43], [1.46, 7.873, 0.69], [6.038, 2.487, 2.065], [1.409, 8.16, 3.528], [6.027, 4.285, 9.066], [8.632, 3.268, 2.508], [6.444, 8.257, 6.9], [4.788, 2.214, 4.845], [7.184, 8.699, 9.651], [3.149, 6.972, 5.26], [8.464, 0.732, 1.919], [9.893, 8.47, 3.247], [10.443, 6.345, 5.296], [3.642, 2.961, 8.101], [1.843, 5.383, 0.497], [9.835, 4.889, 0.354], [9.151, 4.12, 8.552], [4.551, 5.206, 6.624], [10.158, 0.447, 6.902], [10.314, 0.119, 3.954], [2.505, 0.16, 7.505], [0.496, 2.392, 8.018], [5.641, 10.621, 5.476], [2.86, 2.685, 0.304], [7.586, 1.692, 4.436], [7.885, 2.514, 10.748], [7.928, 6.903, 4.346], [1.898, 10.606, 3.307], [6.977, 4.996, 1.385], [5.938, 0.605, 10.865], [9.073, 10.691, 10.2], [9.144, 8.212, 8.029], [4.532, 8.247, 3.462], [5.245, 0.05, 2.808], [7.815, 6.154, 9.325], [1.46, 1.548, 5.583], [8.974, 4.062, 5.379], [4.728, 10.168, 8.829]]}}, "run_times": ["melt and quench on the learned potential PET-MAD-S 1.6 (with VASP's single points, to correct its pressure), 6 runs (100 atoms): 5,394 to 8,168 s each on 4 vCPUs (AMD EPYC).", "r²SCAN+rVV10 relaxation in VASP, 6 runs (100 atoms): 460 to 786 s each on 16 vCPUs (AMD EPYC).", "r²SCAN response to a field in VASP, 4 runs (100 atoms): 2,182 to 2,895 s each on 16 vCPUs (AMD EPYC).", "r²SCAN+rVV10 force constants in VASP, 4 runs (100 atoms): 723 to 911 s each on 16 vCPUs (AMD EPYC).", "r²SCAN+rVV10 elastic constants in VASP, 5 runs (100 atoms): 941 to 4,863 s each on 16 vCPUs (AMD EPYC, Intel Xeon).", "HSE06 levels in VASP, 4 runs (100 atoms): 253 to 362 s each on 16 vCPUs (AMD EPYC).", "r²SCAN optical spectrum in VASP, 4 runs (100 atoms): 766 to 874 s each on 16 vCPUs (AMD EPYC, Intel Xeon).", "r²SCAN+rVV10 elastic constants in VASP, with no result: 1,528 s on 16 vCPUs (AMD EPYC)."]}